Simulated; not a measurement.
{"material": "Hf0.5Zr0.5O2 with Al on 6.25% of the cation sites and Ta on 6.25% of the cation sites, as a (001) film at +2% biaxial strain", "series": ["Hf0.5Zr0.5O2 with 2 X on cation sites and 2 Ta on cation sites, in a cell of 32 formula units, as a (001) film at +2% strain: the element X changes", "Hf0.5Zr0.5O2 with 2 Al on cation sites and 2 Ta on cation sites, in a cell of 32 formula units, as a (001) film: the strain changes", "Fluorite oxides with 2 Al on cation sites and 2 Ta on cation sites, in a cell of 32 formula units, as a (001) film at +2% strain: the host changes"], "method": "Plane-wave PAW DFT in our DFT code, with static nuclei, in a neutral periodic cell of 32 formula units, Hf14Zr14Al2Ta2O64. Structures were searched with the learned potential PET-MAD, which also proposed the steps, and relaxed on r²SCAN+rVV10's forces at the k-point (¼, ¼, ¼). Values in r²SCAN, PBEsol and LDA are each relaxed again in that functional, on its own lattice, and HSE06's are single points on the r²SCAN+rVV10 structures. Energies, gaps and charges are taken on four k-points that include Γ, after a search for lower electronic states, which also tries spin in the main method, and in the others if the gap is narrow. A gap is between the last filled and the first empty level there, a defect's included. The smooth cutoff is centred at 570 eV, or 510 eV in HSE06. The film is a bulk cell with no surfaces, whose plane is held at this strain from the same composition's stress-free polar phase (positive is tensile). It can stretch and shear out of that plane. The polar phase's long axis is a, its polar and spacer layers alternate along b, and its polar axis is c. Space groups are those of the pure oxides. Each phase was tested for a plateau by relaxing its atoms further, towards 0.001 eV/Å, and then its cell if they moved, and any fall of over 0.5 meV per formula unit was kept. The cations are in one fixed quasi-random arrangement. Coordinations are Hoppe's effective ones, with their weighted bond lengths. The search for the tetragonal phase leans against forms in which Hf and Zr lose their eighth bond, and of two searches for a sevenfold phase, one that keeps it whole is preferred to one that half collapses. Each rival phase is clamped to the same plane, in the lowest of the orientations that fit it best. The polar phase has the film's named orientation, and is listed again in its own lowest one, which is the fair match for its rivals. Lattices are in the first one's axes. The orientations that are tried follow the pure phase's shape and symmetry, so with dopants or vacancies an untried one can lie lower. The other methods keep the main one's orientations, which needn't be their lowest, as the functionals differ in how far they favour a denser one. A phase that wasn't found may last in an orientation that fits less well. Two cells' levels are lined up by the mean electrostatic potential at their O atoms. There is no vibrational, surface or interface energy.", "known_errors": ["The checks against measurements give mean differences, for r²SCAN+rVV10 unless another method is named. Our marks were set beforehand. A value's is in brackets, and changes between compositions or stresses have to be within 50% of their size, with 80% going the right way.", "The polar phase's lattice constants, against measured ones of HfO2 with Ce, Y or Zr and of ZrO2: 0.6% off on 16 values (mark 1%). This met our marks.", "The HSE06 gap, against a film of Hf0.5Zr0.5O2: 6% too high on 1 value (mark 10%). This met our marks.", "The tetragonal phase's energy over the monoclinic's at 0 K, against the heats of that change in hot HfO2 and ZrO2: 28% too high on 2 values (mark 30%); the change is 98% off. This missed our marks.", "Whether the dopants with which one lab found a high remanent polarisation (Y, La, Sr, Ba, Nd, Sm and Er) favour polar over monoclinic HfO2, at 6.25%, more than those with a low one (Al, Ga, In, Mg, Co and Ni): 42 of 42 pairs go the right way. This met our marks. The order within either group wasn't tested.", "Which way HfO2's phases move with more Y, Sr, Ba, Mg or Ce, against experiment: 5 of 6 go the right way. This met our marks. The wrong one is Mg's.", "Other dopants weren't checked, nor the effects of vacancies or strain.", "VASP's r²SCAN+rVV10 differs by 6% on 23 energies (of 36 meV per formula unit on average).", "In undoped crystals, on 33 energies (of 47 meV per formula unit on average), the differences from the RPA are 6% for r²SCAN+rVV10, 33% for r²SCAN, 13% for PBEsol, 35% for LDA and 50% for HSE06.", "A doped cell's stress-free phases are searched twice, the second time harder. So a lower form may remain.", "Another quasi-random arrangement of the dopants changed 84 energies between phases by 24% on average, and 28 meV per formula unit at most."], "doubts": ["Some of these results are doubtful; see the notes after them."], "energy_over_the_monoclinic_phase_meV_per_formula_unit": {"antipolar orthorhombic (Pbca)": {"r²SCAN+rVV10": 78.2, "r²SCAN": 103.4, "PBEsol": 92.4, "LDA": 75.9, "HSE06": 114.9, "methods_agree_on_the_sign": "yes"}, "tetragonal (P4₂/nmc)": {"r²SCAN+rVV10": 71.0, "r²SCAN": 78.1, "PBEsol": 85.0, "LDA": 83.7, "HSE06": 85.1, "methods_agree_on_the_sign": "yes"}, "best-oriented polar": {"r²SCAN+rVV10": 52.6, "r²SCAN": 64.8, "PBEsol": 69.6, "LDA": 61.3, "HSE06": 75.5, "methods_agree_on_the_sign": "yes"}}, "lowest_of_these": {"r²SCAN+rVV10": "monoclinic", "r²SCAN": "monoclinic", "PBEsol": "monoclinic", "LDA": "monoclinic", "HSE06": "monoclinic"}, "phases": {"polar orthorhombic (Pca2₁)": {"search": "PET-MAD relaxed 1 start, of which 0 kept this phase, and r²SCAN+rVV10 refined 1.", "not_found": "In r²SCAN+rVV10 it distorted past our own limits for counting it as that phase, or changed its variant. It ended 0.32 Å rms from the pure polar phase, with 8 atoms over 0.7 Å from its sites, and 38% of the way to the monoclinic phase. That end lies at +46.6 meV per formula unit from the monoclinic phase."}, "monoclinic (P2₁/c)": {"search": "PET-MAD relaxed 18 starts, of which 18 kept this phase, and r²SCAN+rVV10 refined 2.", "r²SCAN+rVV10": {"a_b_c_A": [5.357, 5.098, 5.093], "angles_deg": [89.5, 99.0, 90.0], "volume_per_cation_site_A3": 34.34, "by_element": {"Al": {"coordination": 5.3, "bond_A": 1.942, "bader_charge_e": 2.6}, "Hf": {"coordination": 6.6, "bond_A": 2.122, "bader_charge_e": 2.72}, "Zr": {"coordination": 6.5, "bond_A": 2.127, "bader_charge_e": 2.68}, "Ta": {"coordination": 6.6, "bond_A": 2.038, "bader_charge_e": 3.04}, "O": {"coordination": 3.3, "bond_A": 2.109, "bader_charge_e": -1.36}}, "mean_stress_in_the_plane_GPa": 0.8}, "r²SCAN": {"a_b_c_A": [5.379, 5.11, 5.104], "angles_deg": [89.5, 99.1, 90.0]}, "PBEsol": {"a_b_c_A": [5.348, 5.096, 5.09], "angles_deg": [89.5, 99.3, 90.0]}, "LDA": {"a_b_c_A": [5.297, 5.058, 5.05], "angles_deg": [89.5, 99.4, 90.0]}, "gap_eV": {"r²SCAN+rVV10": 4.1, "r²SCAN": 4.14, "PBEsol": 3.57, "LDA": 3.52, "HSE06": 5.21}}, "antipolar orthorhombic (Pbca)": {"search": "PET-MAD relaxed 18 starts, of which 18 kept this phase, and r²SCAN+rVV10 refined 1.", "r²SCAN+rVV10": {"a_b_c_A": [5.357, 5.098, 4.896], "angles_deg": [89.8, 90.4, 90.0], "volume_per_cation_site_A3": 33.43, "by_element": {"Al": {"coordination": 4.7, "bond_A": 1.935, "bader_charge_e": 2.59}, "Hf": {"coordination": 6.8, "bond_A": 2.146, "bader_charge_e": 2.73}, "Zr": {"coordination": 6.7, "bond_A": 2.157, "bader_charge_e": 2.69}, "Ta": {"coordination": 6.7, "bond_A": 2.056, "bader_charge_e": 3.04}, "O": {"coordination": 3.3, "bond_A": 2.128, "bader_charge_e": -1.36}}, "mean_stress_in_the_plane_GPa": 7.8}, "r²SCAN": {"a_b_c_A": [5.379, 5.11, 4.911], "angles_deg": [89.8, 90.5, 90.0]}, "PBEsol": {"a_b_c_A": [5.348, 5.096, 4.891], "angles_deg": [89.9, 90.3, 90.0]}, "LDA": {"a_b_c_A": [5.297, 5.058, 4.85], "angles_deg": [90.0, 90.2, 90.0]}, "gap_eV": {"r²SCAN+rVV10": 4.03, "r²SCAN": 4.03, "PBEsol": 3.54, "LDA": 3.53, "HSE06": 5.16}}, "tetragonal (P4₂/nmc)": {"search": "PET-MAD relaxed 17 starts, of which 17 kept this phase, and r²SCAN+rVV10 refined 1.", "r²SCAN+rVV10": {"a_b_c_A": [5.357, 5.098, 5.013], "angles_deg": [89.8, 88.6, 90.0], "volume_per_cation_site_A3": 34.22, "by_element": {"Al": {"coordination": 4.0, "bond_A": 1.807, "bader_charge_e": 2.59}, "Hf": {"coordination": 6.2, "bond_A": 2.122, "bader_charge_e": 2.73}, "Zr": {"coordination": 5.9, "bond_A": 2.12, "bader_charge_e": 2.69}, "Ta": {"coordination": 5.6, "bond_A": 1.998, "bader_charge_e": 3.02}, "O": {"coordination": 2.9, "bond_A": 2.088, "bader_charge_e": -1.36}}, "mean_stress_in_the_plane_GPa": 4.6, "rms_shift_from_the_pure_phase_A": 0.33, "share_of_Hf_and_Zr_with_eight_bonds_of_those_that_vacancies_allow": 0.25}, "r²SCAN": {"a_b_c_A": [5.379, 5.11, 5.035], "angles_deg": [89.5, 89.1, 90.0]}, "PBEsol": {"a_b_c_A": [5.348, 5.096, 5.02], "angles_deg": [89.4, 88.8, 90.0]}, "LDA": {"a_b_c_A": [5.297, 5.058, 4.966], "angles_deg": [89.7, 88.4, 90.0]}, "gap_eV": {"r²SCAN+rVV10": 4.43, "r²SCAN": 4.47, "PBEsol": 3.94, "LDA": 3.88, "HSE06": 5.57}}, "non-polar orthorhombic (Pbcn)": {"search": "PET-MAD relaxed 2 starts, of which 0 kept this phase, and r²SCAN+rVV10 refined 1.", "not_found": "In r²SCAN+rVV10 it relaxed to a structure nearer to the polar phase. It ended 0.15 Å rms from the pure polar phase, with 0 atoms over 0.7 Å from its sites, and 21% of the way to the Pbcn phase. That end lies at +52.6 meV per formula unit from the monoclinic phase."}, "best-oriented polar": {"search": "PET-MAD relaxed 18 starts, of which 17 kept this phase, and r²SCAN+rVV10 refined 1.", "r²SCAN+rVV10": {"a_b_c_A": [5.357, 5.098, 4.952], "angles_deg": [90.5, 90.4, 90.0], "volume_per_cation_site_A3": 33.81, "by_element": {"Al": {"coordination": 5.8, "bond_A": 1.967, "bader_charge_e": 2.6}, "Hf": {"coordination": 6.4, "bond_A": 2.122, "bader_charge_e": 2.73}, "Zr": {"coordination": 6.4, "bond_A": 2.141, "bader_charge_e": 2.69}, "Ta": {"coordination": 6.1, "bond_A": 2.022, "bader_charge_e": 3.04}, "O": {"coordination": 3.2, "bond_A": 2.111, "bader_charge_e": -1.36}}, "mean_stress_in_the_plane_GPa": 4.8}, "r²SCAN": {"a_b_c_A": [5.379, 5.11, 4.972], "angles_deg": [90.5, 90.3, 90.0]}, "PBEsol": {"a_b_c_A": [5.348, 5.096, 4.944], "angles_deg": [90.6, 90.4, 90.0]}, "LDA": {"a_b_c_A": [5.297, 5.058, 4.899], "angles_deg": [90.6, 90.4, 90.0]}, "gap_eV": {"r²SCAN+rVV10": 4.28, "r²SCAN": 4.32, "PBEsol": 3.78, "LDA": 3.75, "HSE06": 5.42}}}, "r²SCAN+rVV10_structure_of_the_polar_start's_end": {"cell_A": [[10.714, 0.0, 0.0], [0.0, 10.197, 0.0], [0.726, -0.103, 9.964]], "fractional_positions": {"Al": "0.0297 0.9877 0.0158; 0.5330 0.4826 0.5144", "Hf": "0.0242 0.0158 0.4953; 0.9732 0.2308 0.7605; 0.0079 0.4802 0.5262; 0.9745 0.7421 0.2581; 0.2759 0.2455 0.4996; 0.2585 0.7727 0.5250; 0.4916 0.2466 0.2520; 0.4724 0.2397 0.7563; 0.5226 0.5143 0.9965; 0.4745 0.7313 0.2610; 0.7180 0.0174 0.7645; 0.7585 0.2715 0.0234; 0.7708 0.2400 0.4965; 0.7790 0.7493 0.0044", "Zr": "0.9880 0.2319 0.2340; 0.0203 0.5119 0.9952; 0.9890 0.7464 0.7506; 0.2349 0.0126 0.2344; 0.2234 0.0181 0.7629; 0.2629 0.2774 0.0278; 0.2415 0.5098 0.7363; 0.2703 0.7425 0.9927; 0.5078 0.9793 0.0279; 0.5196 0.0130 0.4922; 0.7429 0.0127 0.2368; 0.7238 0.5170 0.2625; 0.7346 0.5109 0.7356; 0.7635 0.7747 0.5264", "Ta": "0.2197 0.5177 0.2624; 0.4887 0.7286 0.7338", "O": "0.1366 0.1358 0.1067; 0.1210 0.1473 0.3651; 0.1345 0.1458 0.6233; 0.0531 0.0897 0.8642; 0.0957 0.3949 0.1611; 0.1890 0.4113 0.4319; 0.0737 0.4006 0.6933; 0.1907 0.4196 0.9197; 0.1416 0.6431 0.1307; 0.0593 0.5935 0.3600; 0.1381 0.6336 0.6131; 0.1203 0.6500 0.8708; 0.0696 0.9065 0.1785; 0.1877 0.9104 0.4101; 0.0965 0.8907 0.6508; 0.1894 0.9107 0.9385; 0.3869 0.1250 0.1211; 0.3718 0.1087 0.3718; 0.3850 0.1002 0.6274; 0.3072 0.1565 0.8680; 0.3274 0.3626 0.2051; 0.4444 0.3457 0.4354; 0.3222 0.3420 0.6715; 0.4383 0.3496 0.9359; 0.3825 0.6020 0.1257; 0.3013 0.6519 0.3600; 0.3993 0.6060 0.6093; 0.3715 0.6063 0.8628; 0.3432 0.8593 0.1525; 0.4342 0.8422 0.4378; 0.3302 0.8357 0.6985; 0.4440 0.8313 0.9110; 0.6362 0.1368 0.1160; 0.6221 0.1518 0.3691; 0.6343 0.1423 0.6255; 0.5534 0.0972 0.8647; 0.5904 0.3930 0.1538; 0.6885 0.4088 0.4387; 0.5687 0.4053 0.6798; 0.6878 0.4160 0.9148; 0.6337 0.6473 0.1225; 0.5536 0.5912 0.3663; 0.6330 0.6366 0.6106; 0.6101 0.6476 0.8591; 0.5732 0.9031 0.2014; 0.6903 0.9208 0.4261; 0.5821 0.8820 0.6649; 0.6873 0.9089 0.9435; 0.8934 0.1007 0.1053; 0.8709 0.1048 0.3660; 0.8854 0.1048 0.6224; 0.8035 0.1595 0.8592; 0.8282 0.3459 0.1926; 0.9395 0.3352 0.4178; 0.8381 0.3568 0.6568; 0.9382 0.3438 0.9386; 0.8895 0.6050 0.1279; 0.8114 0.6519 0.3694; 0.8869 0.6184 0.6187; 0.8673 0.6107 0.8721; 0.8233 0.8415 0.1778; 0.9400 0.8477 0.4370; 0.8276 0.8541 0.7007; 0.9447 0.8477 0.9357"}}, "notes_on_the_results": {"doubts": ["The cell that is listed as tetragonal is so only on average. It has distorted with the cell's own period, and only 25% of the Hf and Zr that could have eight bonds keep them. An undistorted tetragonal phase would lie higher."]}, "run_times": ["one phase's search with PET-MAD, and its r²SCAN+rVV10 relaxations in our DFT code, 10 runs (96 atoms): 166 to 753 s each on 8 vCPUs (AMD EPYC, Intel Xeon).", "tighter r²SCAN+rVV10 relaxations of the phases in our DFT code, 5 runs (96 atoms): 73 to 192 s each on 8 vCPUs (AMD EPYC 9755, Intel Xeon).", "one phase's r²SCAN+rVV10 relaxations in our DFT code as a clamped film, with starts and steps from PET-MAD, 6 runs (96 atoms): 196 to 550 s each on 8 vCPUs (AMD EPYC 9755, Intel Xeon).", "r²SCAN+rVV10 single points in our DFT code, with a search for lower electronic states and Bader charges (96 atoms): 1,480 s on 8 vCPUs (AMD EPYC 9755).", "the phases, bands and saddle relaxed again in r²SCAN, in our DFT code, with steps from PET-MAD (96 atoms): 398 s on 8 vCPUs (Intel Xeon 6975P-C).", "tighter r²SCAN relaxations of the phases in our DFT code (96 atoms): 344 s on 8 vCPUs (AMD EPYC 9755).", "r²SCAN single points in our DFT code, with a search for lower electronic states (96 atoms): 364 s on 8 vCPUs (AMD EPYC 9755).", "the phases, bands and saddle relaxed again in PBEsol, in our DFT code, with steps from PET-MAD (96 atoms): 264 s on 8 vCPUs (AMD EPYC 9755).", "tighter PBEsol relaxations of the phases in our DFT code (96 atoms): 243 s on 8 vCPUs (AMD EPYC 9755).", "PBEsol single points in our DFT code, with a search for lower electronic states (96 atoms): 109 s on 8 vCPUs (AMD EPYC 9755).", "the phases, bands and saddle relaxed again in LDA, in our DFT code, with steps from PET-MAD (96 atoms): 223 s on 8 vCPUs (AMD EPYC 9755).", "tighter LDA relaxations of the phases in our DFT code (96 atoms): 138 s on 8 vCPUs (AMD EPYC 9755).", "LDA single points in our DFT code, with a search for lower electronic states (96 atoms): 89 s on 8 vCPUs (AMD EPYC 9755).", "HSE06 single points in our DFT code, with a search for lower electronic states (96 atoms): 38 s on one H100."]}